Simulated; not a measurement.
{"formula": "Ca6GaN5", "space_group": "P6_3/mcm", "property": "Raman spectrum", "method": {"name": "harmonic modes at Γ, from force constants, Born charges and Raman tensors by perturbation theory in r²SCAN, with Placzek's formula for a powder's areas at 532 nm and 300 K, off resonance", "program": "The DFT code, with our own scripts for the modes, their symmetries and their areas", "known_error": "In our tests on 40 insulators, half of 110 measured Raman lines were met within 1.4%, and nine in ten within 7%; the line of largest area was the one that is measured strongest in 8 of 10 crystals (whose spectra we took from memory), and no efficiency was set against a measured one."}, "notes": ["Strongest means of largest area. Widths aren't calculated, and a narrow line may stand taller.", "Only a few kinds of bond are examined in naming a mode's motion, so it may also stretch others."], "caution": "Some of these results are doubtful; see the notes after them.", "values": {"lines_allowed_by_symmetry": 15, "strongest_line_cm-1": 194, "strongest_line_percent_of_area": 56, "strongest_line_efficiency_1e-9_per_cm_per_sr": 1300, "total_efficiency_1e-9_per_cm_per_sr": 2300, "lines": [{"frequency_cm-1": 88, "symmetry": "E2g", "area_percent_of_strongest": "<1", "kinetic_energy_and_motion": "Ca 47%, Ga 34%, N 18%"}, {"frequency_cm-1": 116, "symmetry": "E1g", "area_percent_of_strongest": 35, "kinetic_energy_and_motion": "Ca 87%"}, {"frequency_cm-1": 176, "symmetry": "E2g", "area_percent_of_strongest": 1, "kinetic_energy_and_motion": "Ca 71%, Ga 18%"}, {"frequency_cm-1": 183, "symmetry": "E1g", "area_percent_of_strongest": 4, "kinetic_energy_and_motion": "Ca 88%"}, {"frequency_cm-1": 194, "symmetry": "A1g", "area_percent_of_strongest": 100, "kinetic_energy_and_motion": "Ca 100%"}, {"frequency_cm-1": 232, "symmetry": "E1g", "area_percent_of_strongest": 8, "kinetic_energy_and_motion": "Ca 81%, N 19%"}, {"frequency_cm-1": 244, "symmetry": "E2g", "area_percent_of_strongest": 15, "kinetic_energy_and_motion": "N 51%, Ca 49%"}, {"frequency_cm-1": 258, "symmetry": "E2g", "area_percent_of_strongest": "<1", "kinetic_energy_and_motion": "Ca 90%"}, {"frequency_cm-1": 281, "symmetry": "E1g", "area_percent_of_strongest": 3, "kinetic_energy_and_motion": "N 57%, Ca 43%; turns GaN₃ groups"}, {"frequency_cm-1": 329, "symmetry": "E2g", "area_percent_of_strongest": "<1", "kinetic_energy_and_motion": "Ca 40%, N 37%, Ga 24%"}, {"frequency_cm-1": 340, "symmetry": "A1g", "area_percent_of_strongest": 2, "kinetic_energy_and_motion": "Ca 99%"}, {"frequency_cm-1": 427, "symmetry": "E1g", "area_percent_of_strongest": "<1", "kinetic_energy_and_motion": "N 100%"}, {"frequency_cm-1": 428, "symmetry": "E2g", "area_percent_of_strongest": 3, "kinetic_energy_and_motion": "N 94%"}, {"frequency_cm-1": 665, "symmetry": "E2g", "area_percent_of_strongest": 3, "kinetic_energy_and_motion": "N 87%; stretches Ga–N antisymmetrically"}, {"frequency_cm-1": 714, "symmetry": "A1g", "area_percent_of_strongest": 2, "kinetic_energy_and_motion": "N 99%; stretches Ga–N symmetrically"}], "optical_modes_by_where_symmetry_allows_them": {"Raman": "3A1g + 5E1g + 7E2g", "infrared": "4A2u + 6E1u", "neither Raman nor infrared": "A1u + 3A2g + 2B1g + 4B1u + 4B2g + 2B2u + 5E2u"}, "mean_electronic_permittivity": 5.12}, "structure": {"cell": {"a": 6.287, "c": 12.131}, "sites": [["Ca", "12k", 0.4099, 0, 0.1228], ["Ga", "2a", 0, 0, 0.25], ["N", "4d", "1/3", "2/3", 0], ["N", "6g", 0.7036, 0, 0.25]], "relaxed_in": "r²SCAN", "starting_structure": "a calculated one from the Materials Project"}, "ground_state": {"method": "r²SCAN", "program": "dft", "energy_above_hull_meV_per_atom": 0, "magnetic_order": "none"}, "notes_on_the_results": {"notes": ["In the vibration at 194 cm⁻¹, with the largest move of an atom taken as 0.1 Å, the first-order changes of length include −0.05 to +0.08 Å for Ca–N (2.41 to 2.77 Å long, and changing most at 2.41).", "For the three strongest lines, the sites with at least 15% of the kinetic energy are: Ca (100%) in the A1g line at 194 cm⁻¹; Ca (87%) in the E1g line at 116 cm⁻¹; N2 (50%) and Ca (49%) in the E2g line at 244 cm⁻¹. An element's sites are numbered in the structure's order.", "With a least direct gap of only 1.19 eV in r²SCAN, the Raman strengths are rough, and in our test a gap of 1.2 eV gave ZnO the wrong strongest line. They grow fast as a gap narrows, so any error in the gap shows in them, and a laser of 2.33 eV that is near the real gap, or above it, gives other strengths, by resonance.", "In its harmonic spectrum, by frozen waves, a mode at Γ or on the zone's boundary is too soft, beside the calculation's noise, to be sure of its frequency or that it's real.", "The remaining notes are on the crystal's structure and ground state.", "At its size, the gap in r²SCAN is typically 20 to 40% too narrow, by our tests, and can be under half the real one."]}, "run_times": {"this_property": ["r²SCAN DFPT Γ-point phonons, permittivity and Born charges with their ground state (24 atoms, 75 k-points, further k-points of its own for the field's response): 82 s on 16 vCPUs (AMD EPYC).", "r²SCAN DFPT Raman tensors and χ⁽²⁾ with their ground state (24 atoms, 32 k-points, 108-point k-mesh for the density and further k-points of its own for the field's response): 4.1 min on 16 vCPUs (AMD EPYC).", "Together these used 88 vCPU-minutes."]}}